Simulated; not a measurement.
{"formula": "Y7Ru2Te2", "space_group": "Imm2", "property": "magnetic ground state among collinear orders", "method": {"name": "r²SCAN", "program": "dft", "known_error": "On metals with no moment on V to Ni or in an f shell in our tests, it told rightly whether a magnet has a net moment or is an antiferromagnet in 4 of 7, gave moments to 7 of 18 that have no magnetic order, and made weak magnets' moments several times too large. Its competing phases and elements may have used any of our builds. Put on one zero, their energies agreed within 0.13 meV per atom in nine of ten, but about one magnetic run in fifty ended in another state."}, "notes": ["The moments are spins alone, and a site's is that within a sphere whose radius is about 0.4 of its atom's shortest bond.", "A label such as Y1 counts that element's sites, in the structure's order.", "The values with spin–orbit coupling rest on a further run, with no atom moved and the spins started along c. All the others leave it out.", "r²SCAN can give a metal moments that are too large, or that the real one lacks, and can choose the wrong order."], "caution": "Some of these results are doubtful; see the notes after them.", "values": {"magnetic_order": "ferromagnetic", "kind_of_order_is_decided_in_this_method": true, "net_moment_μB_per_formula_unit": 1.67, "magnetisation_T": 0.066, "site_moments_μB": {"Y1": 0.31, "Y2": 0.04, "Y3": 0.04, "Ru": 0.04}, "spin_polarisation_at_fermi_level_percent": -17, "with_spin_orbit": {"sizes_of_spin_moments_μB": {"Y": {"from": 0.02, "to": 0.31}}, "net_spin_moment_μB_per_formula_unit": 1.66}, "without_it_on_the_same_k_points": {"sizes_of_spin_moments_μB": {"Y": {"from": 0.02, "to": 0.31}}, "net_spin_moment_μB_per_formula_unit": 1.66}, "list_of_orders": [{"order": "parallel spins", "energy_meV_per_magnetic_atom": 0}, {"order": "spins opposed in half of the Y1–Y1 pairs at 9.33 Å and 3/4 at 9.46 Å", "energy_meV_per_magnetic_atom": 8.5}, {"order": "spins opposed in all of the Y1–Y1 pairs at 9.33 Å and half at 9.46 Å", "energy_meV_per_magnetic_atom": 9.2}, {"order": "spins opposed in none of the Y1–Y1 pairs at 9.33 Å and all at 9.46 Å", "energy_meV_per_magnetic_atom": 15.2}]}, "structure": {"cell": {"a": 3.98, "b": 15.972, "c": 9.331}, "sites": [["Y", "2a", 0, 0, 0], ["Y", "4d", 0, 0.1334, 0.4117], ["Y", "4d", 0, 0.3155, 0.621], ["Y", "4d", 0, 0.3493, 0.2565], ["Ru", "4d", 0, 0.2407, 0.9274], ["Te", "2a", 0, 0, 0.6627], ["Te", "2b", 0, 0.5, 0.7593]], "relaxed_in": "r²SCAN", "starting_structure": "a calculated one from the Open Quantum Materials Database"}, "ground_state": {"method": "r²SCAN", "program": "dft", "energy_above_hull_meV_per_atom": 2}, "notes_on_the_results": {"notes": ["By their coarse meshes of k-points, the list's energies can be several meV off.", "The polarisation is averaged over about 0.1 eV, and is negative since it favours the minority spin.", "This is the lowest state found from seven collinear starts. The list's distances and energies, per magnetic atom, are from rougher runs with fewer k-points, on the structure relaxed from parallel spins. With the full k-points, and relaxed only where that promised a gain, the best other state of short period (spins opposed in all of the pairs at 9.33 Å and half at 9.46 Å) lies 10.8 meV per magnetic atom higher. Most of the moment lies outside the spheres of the atoms that count as magnetic, so these energies aren't couplings between those atoms' spins. An order that turns over less often, as with two layers up and two down, or unevenly, as with one spin in four, lies closer to parallel spins, at +9.5 meV per magnetic atom with the full k-points, but isn't counted as the best other state. The list leaves out the state without moments, which lies at +90. The atoms that count as magnetic here are 1/7 of the Y."]}}